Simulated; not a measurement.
{"formula": "NaClO3", "space_group": "P2_13", "property": "relaxed structure and ground state", "method": {"name": "r²SCAN", "program": "VASP 6.6.1", "in_general": "The crystal is relaxed with density functional theory in VASP, a plane-wave PAW code, using r²SCAN, a meta-GGA functional, with spin. DFT starts from a learned potential's guess (PET-MAD or PET-OMat) where that lies near the starting structure, and from the starting structure too where the guess goes far. A few collinear magnetic orders are tried wherever a moment survives, and the relaxation keeps the starting symmetry unless such an order lowers it. All this is at 0 K, for perfectly ordered crystals, without zero-point energy, spin–orbit coupling, a Hubbard U or long-range dispersion forces. VASP gives the energies, forces and stresses, and our own optimiser moves the atoms and the cell, with the stress corrected for the finite cutoff."}, "values": {"volume_Å3_per_atom": 13.9, "density_g_per_cm3": 2.54, "formation_energy_eV_per_atom": -0.733, "cohesive_energy_eV_per_atom": 2.89, "band_gap_eV": 6.26, "least_direct_gap_eV": 6.26, "magnetic_order": "none"}, "structure": {"cell": {"a": 6.526}, "sites": [["Na", "4a", 0.069, 0.069, 0.069], ["Cl", "4a", 0.4153, 0.4153, 0.4153], ["O", "12b", 0.0007, 0.1994, 0.4059]], "relaxed_in": "r²SCAN", "starting_structure": "a measured one from the Crystallography Open Database", "before_relaxation": {"space_group": "P2_13", "cell": {"a": 6.57}, "sites": [["Na", "4a", 0.064, 0.064, 0.064], ["Cl", "4a", 0.417, 0.417, 0.417], ["O", "12b", 0, 0.197, 0.408]]}}, "measured": ["Measured at an unlisted temperature: a = 6.570 Å (Zeitschrift für Kristallographie 71, 517, 1929; COD 1010216). Cells that old were often given in kX units, and so may be 0.2% too short. The relaxed volume is 2.0% smaller. In the measured cell, the relaxed fractional coordinates put every atom within 0.06 Å of its measured place."], "notes_on_the_results": {"notes": ["Relaxed NaClO₃: space group P2_13, 20 atoms in the primitive cell, 13.90 Å³ per atom, 2.54 g/cm³", "Neighbours: Na has 6 O (3 at 2.40 and 3 at 2.46 Å) [NaO₆ octahedron, angles 84 to 105°]. Cl has 3 O at 1.49 Å. O has 1 Cl at 1.49 Å and 2 Na at 2.40 and 2.46 Å.", "Formation energy: −0.733 eV per atom, from bcc Na (space group Im-3m), Cl₂ molecules and O₂ molecules.", "Cohesive energy: 2.89 eV per atom, from free atoms. The elements' own are Na 1.08, Cl 1.28, O 2.81.", "Magnetism: no moments survive from a start with parallel spins.", "Band gap (r²SCAN): 6.26 eV, direct, at a point near k = (0.4, 0, 0). Here k is in the reciprocal axes of the conventional cell."]}, "run_times": {"this_calculation": ["VASP, r²SCAN single point, 2 runs (20 atoms): 3.4 min (5×5×5 k-mesh) and 3.5 min (3×3×3 k-mesh, spin-polarised, light settings) on 4 vCPUs (AMD EPYC).", "The learned potential PET-OMat, finite-difference Hessian to precondition DFT's relaxation (20 atoms): 8 s on 4 vCPUs (AMD EPYC).", "VASP, r²SCAN relaxation (20 atoms, 3×3×3 k-mesh, 3 steps): 2.6 min on 16 vCPUs (Intel Xeon).", "VASP, r²SCAN single point with band energies (20 atoms, 32 k-points, bands at 45 k-points): 2.4 min on 16 vCPUs (Intel Xeon).", "Together these used 1.8 vCPU-hours."]}}